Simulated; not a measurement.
{"formula": "LiTl4Np3Te8", "space_group": "R-3m", "property": "Bader charges", "method": {"name": "r²SCAN+rVV10, with Bader's analysis of the density", "program": "our DFT code", "known_error": "In our tests on over 100 crystals, our DFT code's and VASP's mean charges of an element differed by 0.01 e in the median, and by about 0.3 e at most, in perchlorates, where our DFT code's match a calculation with all the electrons."}, "notes": ["A Bader charge is not an oxidation state: in a salt it's usually smaller, and in an alloy it also counts how the atoms share the space.", "Our own script averages the atoms' charges, and gives any maximum of the density on a bond between two like atoms of a non-metal or metalloid to those atoms.", "Electrons between the atoms, as in an electride, count as an atom's unless the density has a maximum there.", "The values leave out spin–orbit coupling.", "The remaining notes are on the crystal's structure and ground state.", "A partly filled 5f shell has several states in r²SCAN, and a calculation can end in one that is up to 0.1 eV per atom above the lowest, with another gap and another ranking of the magnetic orders. In our tests, r²SCAN's volumes for metals with moments on uranium, plutonium or americium ran from 6% too small to 15% too large.", "The ground state's moments on neptunium are the spins alone, without the orbital moments that spin–orbit coupling brings. The real moments on neptunium, and their order, may be quite different, and in many such metals they vanish.", "r²SCAN+rVV10 can give a metal moments that are too large, or that the real one lacks, and can choose the wrong order."], "caution": "The crystal's structure or ground state is in some doubt; see the notes after the results.", "values": {"mean_charges_e": {"Li": 0.91, "Tl": 0.48, "Np": 1.64, "Te": -0.97}, "mean_basin_volumes_Å3": {"Li": 4.5, "Tl": 31.7, "Np": 23.2, "Te": 43.0}}, "structure": {"cell": {"a": 8.852, "c": 24.1}, "sites": [["Li", "3a", 0, 0, 0], ["Tl", "3b", 0, 0, 0.5], ["Tl", "9d", 0.5, 0, 0.5], ["Np", "9e", 0.5, 0, 0], ["Te", "6c", 0, 0, 0.2595], ["Te", "18h", 0.1662, 0.8338, 0.5946]], "relaxed_in": "r²SCAN+rVV10", "starting_structure": "a calculated one from the Alexandria database"}, "ground_state": {"method": "r²SCAN+rVV10", "program": "our DFT code", "energy_above_hull_meV_per_atom": 48, "magnetic_order": "ferromagnetic"}, "notes_on_the_results": {"notes": ["The remaining notes are on the crystal's structure and ground state.", "The ground state's Fermi level lies about 0.8 eV below a gap of about 0.5 eV, with 2 holes between them for every 16 atoms. DFT can miss strong correlation in the 5f bands of neptunium, so the real states at the Fermi level may be quite different."]}, "run_times": {"this_property": ["Our DFT code, r²SCAN+rVV10 single point with Bader charges (16 atoms, 8×8×8 k-mesh, spin-polarised): 4.2 min on 16 vCPUs (Intel Xeon)."]}}